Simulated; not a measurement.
{"formula": "SrIn2As2O7", "space_group": "R32", "property": "electric field gradients and quadrupole couplings", "method": {"name": "r²SCAN", "program": "dft", "known_error": "In our tests on 74 crystals, 83 quadrupole couplings of various elements lay typically 10% from the measured ones, and within 25% four times in five, though small ones can be far off."}, "notes": ["The gradients are for atoms at rest. Vzz is the tensor's principal value of largest size. A coupling is the size of eQVzz/h, for the isotope's tabulated quadrupole moment Q (Stone, IAEA, INDC(NDS)-0833, 2021). A site's number counts its element's sites in the structure's order.", "Spin–orbit coupling is left out, which can move the gradients at and beside In. In our tests it moved some heavy elements' by next to nothing, and Bi's in Bi₂Se₃ by over half.", "The remaining notes are on the crystal's structure and ground state.", "The gap in r²SCAN is typically 20 to 30% too narrow, by our tests."], "caution": "Some of these results are doubtful; see the notes after them.", "structure": {"cell": {"a": 5.479, "c": 26.031}, "sites": [["Sr", "3a", 0, 0, 0], ["In", "6c", 0, 0, 0.4248], ["As", "6c", 0, 0, 0.2395], ["O", "3b", 0, 0, 0.5], ["O", "18f", 0.0412, 0.3936, 0.94]], "relaxed_in": "r²SCAN", "starting_structure": "a guess, made by putting other elements into a known structure and scaling its cell"}, "values": {"sites": {"Sr": {"Vzz_1e21_V_per_m2": -3.36, "asymmetry": 0.0, "isotope": "87Sr", "quadrupole_coupling_size_MHz": 24.8, "highest_NQR_line_MHz": 4.13}, "In": {"Vzz_1e21_V_per_m2": -8.54, "asymmetry": 0.0, "isotope": "115In", "quadrupole_coupling_size_MHz": 159, "highest_NQR_line_MHz": 26.6}, "As": {"Vzz_1e21_V_per_m2": -24.5, "asymmetry": 0.0, "Vzz_axis": "along c", "isotope": "75As", "quadrupole_coupling_size_MHz": 185, "highest_NQR_line_MHz": 92.3}, "O1": {"Vzz_1e21_V_per_m2": 12.9, "asymmetry": 0.0, "isotope": "17O", "quadrupole_coupling_size_MHz": 7.98, "highest_NQR_line_MHz": 2.39}, "O2": {"Vzz_1e21_V_per_m2": -8.3, "asymmetry": 0.99, "isotope": "17O", "quadrupole_coupling_size_MHz": 5.14, "highest_NQR_line_MHz": 1.36}}}, "ground_state": {"method": "r²SCAN", "program": "dft", "energy_above_hull_meV_per_atom": 146, "magnetic_order": "none"}, "notes_on_the_results": {"notes": ["By Löwdin's projections, As's p orbital along the axis of Vzz holds 0.99 electrons, and the two across it 0.59 each on average. These counts move charge from anions to cations, so they compare only between sites with like neighbours, and to about 0.03 electron. In our tests such counts followed large changes of a gradient, but not always those of about 10%.", "Where the asymmetry is near 1, Vzz's sign and axis say little."]}, "run_times": {"this_property": ["r²SCAN single point with electric field gradients (12 atoms, 196 k-points): 23 s on 4 vCPUs (AMD EPYC).", "r²SCAN single point (12 atoms, 196 k-points): 24 s on 4 vCPUs (AMD EPYC).", "Together these used 3.1 vCPU-minutes."]}}